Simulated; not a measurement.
{"formula": "RbNa2LaBr6", "space_group": "R3", "property": "orbital make-up of the electronic states", "method": {"name": "r²SCAN+rVV10, with Löwdin's projections of the states", "program": "our DFT code", "known_error": "In our tests on 61 crystals, our DFT code and VASP agreed within 0.05 eV on a centre and 1 point on a share nine times in ten, but another choice of orbitals often changes a share by 10 to 60% of itself, and typically moves a centre by 0.1 eV, or by 0.3 for an early metal's d and 0.7 for a metal's p."}, "notes": ["Our DFT code projects the states on free atoms' orbitals, made orthogonal by Löwdin's method, and our own script averages over energy, so counts and shares are approximate.", "A shell's centre is the mean energy of the middle 80% of its filled states, over all its element's atoms, and its marks are the means around their 10% and 90% points. Its count includes its share of the bonds, so a formally empty shell has one too.", "Energies are from the valence-band top, and states are counted down to −12 eV, or −17 for Rb 4p, La 5d and Br 4p. A shell may have gaps between its marks, so its centre is a mean and needn't be a level. Weight in a distant band can pull a mark far out, and the centre too.", "The shares of the highest filled and the lowest empty state are means over any states that are degenerate with them. Those within 0.3 eV can differ, since a flatter band nearby can outweigh that state.", "The rest of the states lies in shells that aren't named, such as most elements' outer s, or in no orbital, as between the atoms. Most metals' empty p shells aren't projected on, so their neighbours' counts and shares take in part of that weight.", "The d shell of La is wide enough to take in part of the neighbours' states, so its weight in the filled states can be too high.", "The f shell of La is empty in the free atom, so its count is mixed in from other states, and its weight in the filled states depends much on the projection.", "r²SCAN puts the empty f levels of La too low, so their share of the lowest empty states can be too high.", "These states are calculated without spin–orbit coupling, which would split Br 4p and Rb 4p.", "The remaining notes are on the crystal's structure and ground state.", "The gap of a halide in r²SCAN+rVV10 is typically 25 to 35% too narrow, by our tests."], "structure": {"cell": {"a": 7.615, "c": 20.418}, "sites": [["Rb", "3a", 0, 0, 0], ["Na", "3a", 0, 0, 0.207], ["Na", "3a", 0, 0, 0.7208], ["La", "3a", 0, 0, 0.525], ["Br", "9b", -0.0059, 0.319, 0.1241], ["Br", "9b", 0.0902, 0.7444, 0.2878]], "relaxed_in": "r²SCAN+rVV10", "starting_structure": "a calculated one from the Alexandria database"}, "values": {"filled_shells": {"Rb 4p": {"electrons_per_atom": 6.0, "centre_eV": -8.78, "lower_mark_eV": -8.8, "upper_mark_eV": -8.7}, "La 5d": {"electrons_per_atom": 1.6, "centre_eV": null, "lower_mark_eV": null, "upper_mark_eV": -0.8}, "La 4f": {"electrons_per_atom": 0.2, "centre_eV": -0.56, "lower_mark_eV": -1.3, "upper_mark_eV": -0.1}, "Br 4p": {"electrons_per_atom": 5.6, "centre_eV": -0.87, "lower_mark_eV": -1.7, "upper_mark_eV": -0.2}}, "shares_within_0.3_eV_of_the_valence_band_top_percent": {"Br 4p": 98, "La 4f": 1, "La 5d": 1, "the rest": 1}, "shares_within_0.3_eV_of_the_conduction_band_bottom_percent": {"La 4f": 97, "Br 4p": 1, "the rest": 1}, "shares_of_the_highest_filled_state_percent": {"Br 4p": 98, "La 4f": 1, "the rest": 1}, "shares_of_the_lowest_empty_state_percent": {"La 4f": 99, "the rest": 1}}, "ground_state": {"method": "r²SCAN+rVV10", "program": "our DFT code", "energy_above_hull_meV_per_atom": 62, "magnetic_order": "none"}, "notes_on_the_results": {"notes": ["Part of La 5d lies far down, among the s bands, which pull its lower mark down to −12.4 eV, and can pull its centre too, which comes out at −2.45 eV, so neither is given as a value.", "The highest energy at which Rb 4p holds most of the states is −8.74 eV, and the next band begins 6.55 eV above that."]}, "run_times": {"this_property": ["Our DFT code, r²SCAN+rVV10 single point with density of states (10 atoms, 4×4×4 k-mesh, 9×9×9 k-mesh for the density of states): 45 s on 16 vCPUs (Intel Xeon)."]}}